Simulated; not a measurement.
{"formula": "Ca5MnSe6", "space_group": "C2/m", "property": "relaxed structure and formation energy", "method": {"name": "r²SCAN+rVV10", "program": "dft", "known_error": "On compounds with a large volume per atom in our tests, it missed measured formation enthalpies by 0.06 eV per atom and volumes by 1.7% on average. Its competing phases and elements may have used one too. Put on one zero, their energies agreed within 0.13 meV per atom in nine of ten, but about one magnetic run in fifty ended in another state."}, "notes": ["A learned potential took the relaxation's first steps, and DFT finished it. No distortion of lower symmetry was looked for, except any that an order of spins or orbitals brings, so the crystal may be unstable against one.", "The hull is built from a list of measured and predicted phases of these elements, in the same method. Most of those were relaxed by a learned potential and then loosely by DFT, which in a few left the potential's cell as it was.", "In our tests the cohesive energies of 22 transition metals missed by 0.4 eV per atom on average, and a compound carries its elements' errors in proportion.", "A label such as Ca1 counts that element's sites, in the structure's order.", "The formation energy is relative to fcc Ca, antiferromagnetic δ-Mn (lower in r²SCAN+rVV10 than its usual form) and trigonal Se.", "Our list of phases has no other structure of this formula, so none was compared.", "Its gap is called direct or indirect in the zone of the magnetic cell, which is twice as large as the crystal's primitive cell and folds its bands.", "Without a U, the gap in r²SCAN+rVV10 of a compound with moments on an open d shell can be several times too narrow.", "r²SCAN+rVV10 can choose the wrong magnetic order, or give one to a crystal that really has none."], "values": {"formation_energy_eV_per_atom": -2.07, "energy_above_hull_meV_per_atom": 33, "cohesive_energy_eV_per_atom": 4.63, "band_gap_eV": 2.27, "gap_is_direct": false, "least_direct_gap_eV": 2.4, "density_g_per_cm3": 4.07, "volume_Å3_per_atom": 24.77, "magnetic_order": "antiferromagnetic", "kind_of_order_is_decided_in_this_method": true, "net_moment_μB_per_formula_unit": 0.0, "dimensions_of_bonding": 3, "is_polar": false, "nearest_neighbours_Å": {"Mn–Se": 2.81, "Ca–Se": 2.91}, "neighbours": {"Ca1": "6 Se (4 at 2.91 and 2 at 3.02 Å) [CaSe₆ octahedron, angles 86 to 94°]", "Ca2": "6 Se (2 at 2.91, 2 at 2.92 and 2 at 3.00 Å) [CaSe₆ octahedron]", "Ca3": "6 Se (4 at 2.92 and 2 at 2.93 Å) [CaSe₆ octahedron]", "Mn": "6 Se (2 at 2.81 and 4 at 2.82 Å) [MnSe₆ octahedron]", "Se1": "1 Mn at 2.81 Å and 5 Ca (4 at 2.92 and 1 at 3.02 Å)", "Se2": "1 Mn at 2.82 Å and 5 Ca at 2.91 to 3.00 Å"}, "lowest_mixture_of_other_formulas": [{"formula": "CaSe", "space_group": "Fm-3m", "share_of_atoms": 0.833, "formation_energy_eV_per_atom": -2.337, "structure_is_from": "the Materials Project"}, {"formula": "MnSe", "space_group": "P6_3/mmc", "share_of_atoms": 0.167, "formation_energy_eV_per_atom": -0.93, "structure_is_from": "the Materials Project"}], "energy_above_that_mixture_meV_per_atom": 33}, "structure": {"cell": {"a": 7.141, "b": 12.372, "c": 7.139, "beta": 109.48}, "sites": [["Ca", "2a", 0, 0, 0], ["Ca", "4g", 0, 0.3321, 0], ["Ca", "4h", 0, 0.1663, 0.5], ["Mn", "2d", 0, 0.5, 0.5], ["Se", "4i", 0.2598, 0, 0.742], ["Se", "8j", 0.2421, 0.3389, 0.7432]], "relaxed_in": "r²SCAN+rVV10", "before_relaxation": {"source": "a calculated one from the Alexandria database", "space_group": "C2/m", "cell": {"a": 7.2, "b": 12.483, "c": 7.2, "beta": 109.44}, "sites": [["Ca", "2a", 0, 0, 0], ["Ca", "4g", 0, 0.3323, 0], ["Ca", "4h", 0, 0.1664, 0.5], ["Mn", "2d", 0, 0.5, 0.5], ["Se", "4i", 0.261, 0, 0.7405], ["Se", "8j", 0.2417, 0.3394, 0.743]]}}, "notes_on_the_results": {"notes": ["Through their 6 Se, Ca1 and Ca2 each share edges with 10 Ca and 2 Mn, and corners with 4 Ca (Ca–Se–Ca 176°) and 2 Mn. Through its 6 Se, Ca3 shares edges with 9 Ca and 3 Mn, and corners with 6 Ca (Ca–Se–Ca 176°). Through its 6 Se, Mn shares edges with 12 Ca, and corners with 6 Ca.", "The spins lie 7.1 Å or more apart and hardly couple, so they would be paramagnetic at all but the lowest temperatures."]}, "run_times": {"relaxation_and_ground_state": ["The learned potential PET-OMat, first guess at the structure, which DFT may not use (12 atoms): 11 s on 4 vCPUs (AMD EPYC).", "r²SCAN+rVV10 single point, 6 runs (12 atoms, spin-polarised): from 13 s (3×3×3 k-mesh, light settings) to 25 s (36 k-points) on 4 vCPUs (AMD EPYC), summing to 1.8 min.", "r²SCAN+rVV10 single point, 8 runs (spin-polarised): from 11 s (24 atoms, 12 k-points, light settings) to 33 s (24 atoms, 80 k-points) on 16 vCPUs (AMD EPYC), summing to 2.4 min.", "r²SCAN+rVV10 relaxation (12 atoms, 36 k-points, spin-polarised, 4 steps): 14 s on 16 vCPUs (AMD EPYC).", "r²SCAN+rVV10 single point with band energies, 3 runs (24 atoms, 80 k-points, spin-polarised): from 34 s (bands at 10 k-points) to 89 s (bands at 64 k-points) on 16 vCPUs (AMD EPYC), summing to 3.3 min.", "Together these used 1.7 vCPU-hours."]}}